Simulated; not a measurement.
{"material": "amorphous SiO₂/largely crystalline HfO₂ with an oxide layer of Ca", "family": "dipole layers between amorphous silica and largely crystalline hafnia", "design": {"dopant": "Ca", "codopant": null, "share": 50}, "added_cations_1e14_per_cm2": {"Ca": 7.26}, "method": "Learned potentials made this structure. NEP89 quenched the two films, and PET-MAD relaxed them, and then, with every mass set to 25 u, melted the middle of the stack at 5000 K, held it at 3200 K for 4.5 ps, cooled it to 1400 K in 9 ps and then to 100 K, and relaxed it. r²SCAN at 500 eV (PAW, Γ point, dipole correction) then relaxed it for up to 12 steps, towards 0.12 eV/Å. Atoms tagged 0 stayed where the potentials put them, and those tagged 2 moved as one body. The undoped stacks' and crystalline oxides' values were calculated beforehand in the DFT code, with the same PAW files. A threshold shift is the vacuum step of a blank, which is the same stack with a layer of HfO₂, less this stack's.", "check_against_measurements": "This method missed its check: for six elements, differences between mean shifts were 0.32 V off, where 0.25 was allowed and predicting no change gives 0.44. That supports a large change's direction, and not its size. The other quantities are unchecked. No measured shift was compared for Ca.", "limits": "There is no silicon channel, gate metal or fixed charge, and the layer was put at the interface by hand. The potentials have no explicit long-range electrostatics. PET-MAD's energies favour large dipoles more than r²SCAN's do, so it probably exaggerates differences between layers. The slab's free faces can set its gap. The melt's height is fixed by an assumed volume for each oxide, which the added thickness mostly repeats.", "note": "This is one small glass. Its step scatters from glass to glass by 0.6 to 1.2 V, depending on the layer, so only the mean of many is a prediction. A state's shares are as the DFT code divides it among the atoms, and another division would give other shares.", "zero_of_the_shifts": "The blank only adds HfO₂ to HfO₂, which should shift nothing, yet its vacuum step lies 0.26 ± 0.05 V from that of the stack with no layer, for an unknown cause. So the zero of these shifts is unsure by about that much, and those from the blank were mostly more negative than the measured ones.", "threshold_shift_of_all_cells_V": {"mean": -0.842, "standard_error": 0.079, "cells": 128, "mean_from_the_stack_with_no_layer": -0.578}, "r2SCAN": {"vacuum_step_hafnia_less_silica_eV": -2.341, "slab_gap_eV": 2.846, "highest_filled_state_shares": {"O": 0.94, "Si": 0.05, "Hf": 0.0, "Ca": 0.01}, "lowest_empty_state_shares": {"O": 0.39, "Si": 0.0, "Hf": 0.61, "Ca": 0.0}, "threshold_shift_V": 1.325, "largest_force_left_eV_per_angstrom": 0.105, "dopants": {"Ca": {"effective_coordination_number": 5.39, "oxygen_bond_angstrom": 2.389, "share_of_its_oxygens_on_Si": 0.54, "share_of_its_oxygens_on_Hf": 0.7}}, "Si_O_Si_bridges": 39, "oxygens_on_one_Si": 18, "O_O_bonds": 0}, "structure_from_the_learned_potentials": {"cell_angstrom": [10.5, 10.5, 29.0], "elements": "O Si O O O Si Si Si Si O O Si O O O O Si O O O O O O Si O Si O O O O O Si O O O O Si O O Si O O Si O Si Si O O O Si Si Si Si O Si Si O Si O O O Si Si O O O O O O O O O O Hf O O O Hf Hf Hf O O O Hf O O O O Hf Hf Hf Hf O Hf Hf O O O O O Hf Hf O O O Hf Hf Hf O O O O O O O Hf O O O O O O O Hf O O Hf Hf Hf O O Hf O O O O Hf O O O O O O Hf O O Ca O O Ca Ca Ca Ca Ca Ca O Ca O O O", "tags": "1001110111111100000110001101011101111010101110000101000111010000011100012222111221212111111121221122212122212222111211122112121221112211221122121111111111111111", "positions_angstrom": [[4.136, 1.033, 11.776], [4.524, 10.298, 5.971], [1.972, 4.996, 6.517], [3.027, 0.12, 9.594], [2.355, 5.155, 10.876], [5.664, 3.899, 11.549], [3.104, 3.962, 7.087], [0.052, 7.638, 9.6], [5.417, 0.435, 12.571], [9.098, 9.545, 12.25], [6.917, 0.63, 11.891], [1.588, 8.06, 18.561], [2.281, 2.529, 10.262], [7.135, 3.699, 10.822], [4.598, 0.019, 7.609], [3.506, 0.895, 5.308], [0.924, 6.164, 6.982], [7.426, 4.479, 6.364], [9.435, 8.549, 8.681], [1.241, 8.077, 10.574], [8.666, 0.276, 9.905], [1.912, 10.171, 6.913], [0.801, 6.593, 8.551], [9.848, 1.529, 6.315], [1.515, 0.559, 11.724], [8.14, 6.543, 11.387], [3.828, 8.836, 5.747], [1.085, 2.489, 13.431], [4.62, 3.964, 6.42], [3.134, 6.721, 12.967], [7.229, 6.12, 10.089], [8.469, 0.311, 11.499], [3.237, 8.404, 8.266], [5.986, 3.04, 12.842], [4.466, 4.782, 14.512], [5.654, 6.966, 13.889], [2.783, 1.079, 10.833], [7.57, 10.186, 7.564], [1.676, 2.583, 16.091], [2.565, 8.672, 6.791], [0.277, 0.041, 14.033], [9.697, 3.078, 6.722], [0.7, 3.134, 14.891], [5.22, 9.32, 12.789], [6.362, 8.251, 13.188], [2.15, 1.126, 6.191], [9.974, 0.565, 7.628], [9.91, 5.659, 6.598], [6.497, 2.114, 6.951], [3.038, 3.97, 10.084], [7.138, 0.727, 6.381], [0.47, 1.109, 12.803], [8.919, 4.444, 7.07], [8.658, 4.427, 8.688], [4.135, 9.626, 8.894], [7.311, 4.638, 9.509], [5.02, 8.903, 9.96], [4.455, 5.951, 13.356], [6.092, 4.233, 8.566], [1.157, 7.342, 17.065], [2.488, 2.455, 7.087], [8.942, 10.105, 8.446], [6.124, 3.7, 7.023], [1.508, 7.546, 6.308], [8.492, 1.073, 5.536], [9.735, 2.535, 15.244], [4.516, 3.448, 10.559], [9.59, 6.877, 10.705], [3.309, 4.565, 8.552], [6.03, 0.002, 5.435], [0.724, 1.404, 5.458], [5.207, 5.402, 11.983], [3.584, 2.801, 21.874], [5.334, 3.918, 22.156], [0.087, 5.328, 21.674], [5.327, 5.288, 23.624], [8.897, 9.856, 19.828], [6.97, 0.23, 19.563], [7.101, 5.442, 19.561], [7.087, 1.334, 23.265], [7.084, 0.078, 21.683], [3.183, 7.721, 18.458], [1.833, 0.038, 23.637], [5.432, 3.016, 14.793], [7.081, 8.052, 21.866], [5.332, 9.414, 20.054], [2.094, 1.435, 19.282], [7.343, 1.776, 18.448], [0.286, 0.29, 19.571], [3.67, 0.195, 19.54], [8.863, 8.459, 17.803], [1.675, 3.092, 18.123], [3.572, 5.328, 21.674], [0.084, 6.243, 15.919], [8.838, 3.916, 22.158], [8.831, 5.291, 23.625], [6.826, 4.487, 17.805], [5.413, 0.995, 14.11], [8.839, 0.039, 23.635], [5.334, 0.039, 23.638], [5.332, 9.169, 22.165], [5.506, 2.94, 18.332], [3.581, 0.077, 21.681], [0.371, 9.284, 18.17], [0.086, 2.801, 21.876], [3.578, 6.58, 23.259], [1.834, 3.919, 22.162], [10.376, 5.397, 19.538], [0.086, 0.079, 21.677], [0.08, 8.053, 21.869], [5.338, 2.481, 23.685], [1.826, 7.732, 23.689], [8.754, 6.769, 19.121], [1.914, 9.415, 19.948], [5.497, 4.158, 20.053], [3.585, 1.332, 23.265], [7.17, 3.793, 15.16], [5.643, 6.717, 19.243], [8.772, 6.865, 16.468], [1.837, 2.481, 23.692], [5.332, 7.729, 23.687], [0.15, 4.633, 17.611], [10.376, 1.69, 18.2], [7.079, 6.582, 23.254], [1.086, 6.96, 19.624], [7.077, 5.327, 21.67], [5.084, 8.282, 18.167], [8.832, 9.169, 22.161], [0.086, 1.33, 23.265], [0.698, 4.741, 14.7], [7.321, 8.906, 14.329], [9.362, 9.022, 14.159], [7.088, 2.802, 21.871], [8.828, 7.731, 23.686], [7.065, 9.348, 18.029], [1.54, 4.16, 19.893], [1.83, 9.169, 22.162], [3.58, 8.052, 21.875], [4.207, 10.134, 17.731], [5.184, 1.469, 19.72], [1.831, 5.289, 23.636], [8.835, 2.482, 23.692], [8.798, 4.197, 20.027], [0.08, 6.583, 23.259], [10.452, 7.388, 14.25], [5.34, 2.059, 16.538], [5.867, 10.202, 15.899], [9.205, 9.588, 16.132], [5.572, 7.861, 16.396], [3.418, 7.298, 10.533], [8.631, 3.105, 17.153], [0.97, 6.268, 12.321], [3.563, 5.592, 19.467], [0.387, 0.559, 16.233], [8.325, 3.421, 13.192], [8.521, 5.51, 12.55], [6.657, 6.025, 15.787], [3.573, 3.693, 18.062], [7.26, 7.78, 11.952], [9.47, 1.517, 12.154]]}, "structure_after_r2SCAN": {"cell_angstrom": [10.5, 10.5, 29.0], "elements": "O Si O O O Si Si Si Si O O Si O O O O Si O O O O O O Si O Si O O O O O Si O O O O Si O O Si O O Si O Si Si O O O Si Si Si Si O Si Si O Si O O O Si Si O O O O O O O O O O Hf O O O Hf Hf Hf O O O Hf O O O O Hf Hf Hf Hf O Hf Hf O O O O O Hf Hf O O O Hf Hf Hf O O O O O O O Hf O O O O O O O Hf O O Hf Hf Hf O O Hf O O O O Hf O O O O O O Hf O O Ca O O Ca Ca Ca Ca Ca Ca O Ca O O O", "tags": "1001110111111100000110001101011101111010101110000101000111010000011100012222111221212111111121221122212122212222111211122112121221112211221122121111111111111111", "positions_angstrom": [[4.187, 1.197, 11.78], [4.524, 10.298, 5.971], [1.972, 4.996, 6.517], [3.052, 0.12, 9.66], [2.307, 5.206, 10.886], [5.639, 4.077, 11.565], [3.104, 3.962, 7.087], [0.059, 7.658, 9.583], [5.474, 0.651, 12.59], [9.069, 9.72, 12.29], [6.977, 0.883, 11.921], [1.422, 8.45, 18.601], [2.308, 2.567, 10.24], [7.11, 3.821, 10.853], [4.598, 0.019, 7.609], [3.506, 0.895, 5.308], [0.924, 6.164, 6.982], [7.426, 4.479, 6.364], [9.435, 8.549, 8.681], [1.24, 8.137, 10.544], [8.672, 0.319, 9.897], [1.912, 10.171, 6.913], [0.801, 6.593, 8.551], [9.848, 1.529, 6.315], [1.582, 0.718, 11.846], [8.129, 6.641, 11.366], [3.828, 8.836, 5.747], [1.028, 2.752, 13.476], [4.62, 3.964, 6.42], [3.089, 6.902, 12.932], [7.238, 6.193, 10.057], [8.504, 0.483, 11.481], [3.237, 8.404, 8.266], [5.941, 3.254, 12.886], [4.401, 5.011, 14.528], [5.594, 7.178, 13.876], [2.822, 1.146, 10.854], [7.57, 10.186, 7.564], [1.553, 2.913, 16.162], [2.565, 8.672, 6.791], [0.208, 0.324, 14.093], [9.697, 3.078, 6.722], [0.611, 3.429, 14.92], [5.292, 9.537, 12.769], [6.376, 8.414, 13.157], [2.15, 1.126, 6.191], [9.974, 0.565, 7.628], [9.91, 5.659, 6.598], [6.497, 2.114, 6.951], [3.01, 4.033, 10.09], [7.138, 0.727, 6.381], [0.486, 1.338, 12.835], [8.919, 4.444, 7.07], [8.658, 4.427, 8.688], [4.135, 9.626, 8.894], [7.308, 4.695, 9.493], [5.031, 8.893, 9.943], [4.41, 6.148, 13.341], [6.092, 4.233, 8.566], [0.972, 7.712, 17.126], [2.488, 2.455, 7.087], [8.942, 10.105, 8.446], [6.124, 3.7, 7.023], [1.508, 7.546, 6.308], [8.492, 1.073, 5.536], [9.637, 2.838, 15.257], [4.5, 3.592, 10.595], [9.599, 6.925, 10.711], [3.309, 4.565, 8.552], [6.03, 0.002, 5.435], [0.724, 1.404, 5.458], [5.176, 5.584, 11.982], [3.426, 3.283, 21.936], [5.176, 4.4, 22.217], [-0.071, 5.81, 21.735], [5.169, 5.77, 23.686], [8.74, 10.296, 19.914], [6.819, 0.638, 19.602], [6.934, 5.855, 19.61], [6.928, 1.817, 23.327], [6.926, 0.56, 21.745], [3.017, 8.123, 18.51], [1.675, 0.52, 23.699], [5.379, 3.259, 14.823], [6.923, 8.534, 21.928], [5.179, 9.838, 20.115], [1.942, 1.846, 19.343], [7.201, 2.185, 18.503], [0.126, 0.695, 19.624], [3.515, 0.603, 19.587], [8.724, 8.81, 17.802], [1.526, 3.481, 18.182], [3.414, 5.81, 21.736], [-0.014, 6.551, 15.956], [8.679, 4.398, 22.22], [8.672, 5.773, 23.687], [6.668, 4.9, 17.847], [5.452, 1.209, 14.14], [8.681, 0.521, 23.697], [5.176, 0.521, 23.7], [5.173, 9.651, 22.227], [5.355, 3.342, 18.362], [3.423, 0.559, 21.743], [0.214, 9.674, 18.23], [-0.072, 3.283, 21.938], [3.419, 7.062, 23.321], [1.676, 4.401, 22.224], [10.225, 5.81, 19.59], [-0.072, 0.561, 21.739], [-0.078, 8.535, 21.931], [5.18, 2.963, 23.746], [1.668, 8.214, 23.75], [8.591, 7.165, 19.144], [1.757, 9.846, 20.016], [5.343, 4.576, 20.103], [3.427, 1.814, 23.327], [7.094, 4.044, 15.221], [5.477, 7.149, 19.387], [8.674, 7.195, 16.486], [1.679, 2.963, 23.754], [5.174, 8.211, 23.749], [0.014, 5.012, 17.669], [10.224, 2.073, 18.239], [6.921, 7.064, 23.316], [0.908, 7.387, 19.689], [6.919, 5.809, 21.731], [4.936, 8.661, 18.239], [8.674, 9.651, 22.223], [-0.072, 1.812, 23.327], [0.612, 5.035, 14.746], [7.308, 9.027, 14.341], [9.33, 9.272, 14.194], [6.93, 3.284, 21.933], [8.669, 8.213, 23.748], [6.93, 9.725, 18.084], [1.392, 4.585, 19.952], [1.672, 9.651, 22.224], [3.421, 8.534, 21.937], [4.068, 10.502, 17.792], [5.022, 1.885, 19.746], [1.673, 5.771, 23.697], [8.677, 2.964, 23.754], [8.639, 4.642, 20.104], [-0.078, 7.065, 23.32], [10.427, 7.658, 14.278], [5.173, 2.39, 16.6], [5.784, 10.434, 15.921], [9.064, 9.925, 16.149], [5.47, 8.16, 16.491], [3.393, 7.332, 10.491], [8.496, 3.481, 17.177], [0.938, 6.423, 12.33], [3.407, 5.984, 19.529], [0.238, 0.902, 16.284], [8.276, 3.565, 13.216], [8.476, 5.626, 12.555], [6.548, 6.326, 15.814], [3.418, 4.093, 18.114], [7.261, 7.892, 11.932], [9.519, 1.696, 12.098]]}, "run_times": ["melt and quench of 2 cells with the learned potential PET-MAD, 64 runs (160 atoms): 2,224 to 5,007 s each on 4 vCPUs (AMD EPYC, Intel Xeon).", "r²SCAN relaxation, 128 runs (160 atoms): 94 to 841 s each on 16 vCPUs (AMD EPYC, Intel Xeon).", "HSE06 single point, 4 runs (160 atoms): 440 to 697 s each on 16 vCPUs (AMD EPYC, Intel Xeon)."]}